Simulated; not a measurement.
{"formula": "LaCrO3", "space_group": "R-3c", "property": "surface energy and band edges", "of": {"face": "(1 0 -1 4)", "termination": "O, with LaCrO at 1.20 Å beneath it as cut"}, "method": {"name": "r²SCAN+U (U = 1 eV on Cr) on a slab, with HSE06 for the band edges that are marked so", "program": "dft", "known_error": "Magnets with a gap are untested, and on ten faces of other crystals ionisation energies were on average 0.8 eV too low in r²SCAN and 0.4 eV off in HSE06, and up to 1.7 and 1.1 too low. No slab in those tests had a U."}, "notes": ["The slab was started in the crystal's magnetic order, and no other was tried at the face.", "The band edges are the crystal's own, and leave out the face's states in the gap.", "The moments are sizes, for each element's outermost atoms, however deep those lie. Each is within a sphere whose radius is about 0.4 of its atom's shortest bond, so a change in that bond at the face changes the value by that alone.", "The cut breaks 18.6 La–O (2.75 Å) and 9.3 Cr–O (1.97 Å) bonds per nm², for the two new faces together.", "With a U, the d or f electrons at a face may have several states, and no other was sought.", "The slab is bare and stoichiometric. A learned potential (PET-OMat) chose its cut and starting positions, from which r²SCAN+U relaxed it, with its middle held. A reconstruction may have been missed.", "The remaining notes are on the crystal's structure and ground state.", "In our tests on oxides, the gap in r²SCAN with a U missed measured ones by 0.5 eV on average, and was about as often too wide as too narrow.", "r²SCAN+U can choose the wrong magnetic order, or give one to a crystal that really has none."], "values": {"surface_energy_J_per_m2": 1.48, "ionisation_energy_eV": 5.46, "electron_affinity_eV": 2.5, "ionisation_energy_hse06_eV": 6.33, "electron_affinity_hse06_eV": 1.85, "gap_at_face_eV": 2.26, "filled_surface_states_above_valence_top_eV": 0.18, "empty_surface_states_below_conduction_bottom_eV": 0.53, "tensile_surface_stress_averaged_over_directions_N_per_m": 1.0, "outer_atoms_move_out_from_slab_middle_A": {"O": -0.25}, "moment_within_spheres_of_topmost_atoms_μB": {"Cr": 2.27}, "their_moment_within_spheres_in_the_crystal_μB": {"Cr": 2.37}}, "structure": {"cell": {"a": 5.534, "c": 13.298}, "sites": [["La", "6a", 0, 0, 0.25], ["Cr", "6b", 0, 0, 0], ["O", "18e", 0.438, 0, 0.25]], "relaxed_in": "r²SCAN+U (U = 1 eV on Cr)", "starting_structure": "a calculated one from the Materials Project", "slab": {"atoms": 60, "thickness_A": 16.4, "surface_cell": {"a": 5.53, "b": 7.78, "gamma": 90.0}}}, "ground_state": {"method": "r²SCAN+U", "program": "dft", "energy_above_hull_meV_per_atom": 0, "magnetic_order": "antiferromagnetic"}, "run_times": {"this_property": ["The learned potential PET-OMat, first guess at the structure, which DFT may not use (10 atoms): 11 s on 4 vCPUs (AMD EPYC).", "The learned potential PET-OMat, screening and relaxations of candidate slabs, 3 runs (at most 96 atoms): from 1.7 min (1 face) to 3.0 min (13 faces) on 16 vCPUs (AMD EPYC), summing to 6.9 min.", "r²SCAN+U relaxation in a fixed cell, 2 runs (40 atoms, 9 k-points, spin-polarised, cell with vacuum): 27 s (5 steps) and 29 s (6 steps) on 16 vCPUs (AMD EPYC).", "r²SCAN+U single point, 2 runs (40 atoms, 12 k-points, spin-polarised, cell with vacuum): 26 to 56 s each on 16 vCPUs (AMD EPYC).", "r²SCAN+U single point, 2 runs (10 atoms, 108 k-points, spin-polarised): 18 to 19 s each on 4 vCPUs.", "r²SCAN+U relaxation in a fixed cell, 4 runs (spin-polarised, cell with vacuum): from 51 s (60 atoms, 9 k-points, 5 steps) to 2.8 min (100 atoms, 6 k-points, 6 steps) on 16 vCPUs, summing to 7.3 min.", "r²SCAN+U single point, 8 runs (spin-polarised): from 14 s (40 atoms, 6 k-points, cell with vacuum) to 3.3 min (100 atoms, 12 k-points, cell with vacuum) on 16 vCPUs (AMD EPYC), summing to 7.8 min.", "r²SCAN+U single point with band energies, 3 runs (12 k-points, spin-polarised, cell with vacuum): from 1.7 min (60 atoms, bands at 29 k-points) to 6.7 min (100 atoms, bands at 22 k-points) on 16 vCPUs (AMD EPYC), summing to 11 min.", "r²SCAN+U single point with band energies (10 atoms, 4×4×4 k-mesh, bands at 1 k-point, spin-polarised): 9 s on 4 vCPUs (AMD EPYC).", "HSE06 single point with band energies (10 atoms, 4×4×4 k-mesh, bands at 1 k-point, spin-polarised): 16 s on 16 vCPUs (AMD EPYC).", "HSE06 single point, 3 runs (6 k-points, spin-polarised, cell with vacuum): from 3.0 min (40 atoms) to 4.6 min (60 atoms) on 16 vCPUs (AMD EPYC), summing to 11 min.", "Together these used 12 vCPU-hours.", "These runs were for 3 cuts of its faces together."]}}